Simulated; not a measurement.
{"formula": "FeF2", "space_group": "P4_2/mnm", "property": "the thermal expansion, the Grüneisen parameter, and the volume and bulk modulus when warm", "method": {"name": "quasi-harmonic phonons, starting from the crystal as relaxed in r²SCAN+U (U = 2.5 eV on Fe)", "program": "The DFT code; the learned potential PET-OMat", "settings": {"functional": "PBEsol", "axes": false}, "run_in": "PBEsol", "in_general": "Phonons at a few wavevectors are calculated with the crystal pulled and pushed, after relaxing it in the chosen functional. Grüneisen's relation gives the expansion, at the volume of 0 K. Further anharmonicity and magnetic disorder are left out. For 50 simple crystals at 300 K, PBEsol and r²SCAN were typically 5–10% off measurement, and one time in ten a quarter off (Adachi, 2009; Corruccini and Gniewek, 1961; others). The DFT code gives the forces and stresses. Our own scripts take the compliance and the phonons by finite differences, and sum over the modes. Learned potentials, on structures that they relaxed, usually guide the choice of wavevectors and swelling."}, "structure": {"cell": {"a": 4.704, "c": 3.322}, "sites": [["Fe", "2a", 0, 0, 0], ["F", "4f", 0.3007, 0.3007, 0]], "relaxed_in": "r²SCAN+U (U = 2.5 eV on Fe)", "starting_structure": "a measured one from the Crystallography Open Database"}, "values": {"mean_linear_thermal_expansion_at_300_K_by_PBEsol_in_10⁻⁶/K": null, "mean_linear_thermal_expansion_from_300_to_1000_K_by_PBEsol_in_10⁻⁶/K": null, "mean_Grüneisen_parameter_at_300_K_by_PBEsol": null, "thermal_pressure_coefficient_at_300_K_by_PBEsol_in_MPa/K": null, "Reuss_bulk_modulus_at_300_K_by_PBEsol_in_GPa": null, "heat_capacity_at_constant_pressure_at_300_K_by_PBEsol_in_J/(K·mol_of_atoms)": null, "volume_at_300_K_with_vibrations_by_PBEsol_in_Å³_per_atom": null, "mean_linear_thermal_expansion_at_300_K_in_the_full_quasi-harmonic_approximation_by_PBEsol_in_10⁻⁶/K": null, "share_of_the_positive_part_of_the_expansion_at_300_K_that_modes_with_a_negative_Grüneisen_parameter_cancel_by_PBEsol_in_%": null}, "notes_on_the_results": {"notes": ["Thermal expansion, quasi-harmonic to first order, in the DFT code with PBEsol, after relaxing the crystal again in that method, to 11.84 Å³ per atom. Its largest moment there is 3.27 μB, where r²SCAN+U gave 3.45. The expansion isn't settled, since some modes change so steeply with strain that the approximation fails by 300 K, as it does near a soft mode or in a very anharmonic crystal. The mode most at fault lies at 50 cm⁻¹, with 59% of its kinetic energy on Fe, and has a Grüneisen parameter of −4.3. Taken at face value it gives a mean linear coefficient of 4.3 × 10⁻⁶/K. The numbers that follow may be far off, and aren't counted as results. The phonons are frozen waves at 2 special wavevectors, in supercells of up to 24 atoms, with the crystal pulled and pushed by up to 0.8%. The wavevectors were chosen by the learned potential PET-OMat, which gives 9.6 × 10⁻⁶/K for the mean coefficient, on a structure that the potential relaxed and DFT didn't.", "At 300 K the mean linear coefficient is 4.3 × 10⁻⁶/K. The mean coefficient is −2.2 at 100 K, 2.4 at 200 K, 5.0 at 400 K, 5.4 at 500 K, 5.6 at 700 K, 5.6 at 1000 K and 5.4 at 1300 K, and averages 5.4 from 300 to 1000 K. The modes and the stiffness are kept as at 0 K, so a real crystal's coefficient usually rises further when hot.", "At 300 K the coefficient is the mean Grüneisen parameter, 0.44, times the heat capacity, 3.19 J/(K cm³), over three times the bulk modulus, 110.7 GPa by Reuss's bound, all at the volume that zero-point motion gives at 0 K. The first two multiply to the thermal pressure coefficient, by which the pressure rises at fixed volume: 1.41 MPa/K. The full quasi-harmonic approximation, which lets the crystal soften as it swells and here, as a simplification, takes each frequency as a straight line in the strain, gives 4.4 × 10⁻⁶/K, which is no surer.", "The lowest third of the modes, at 110 cm⁻¹ on average and with 58% of their kinetic energy on F, have a Grüneisen parameter of −1.73, and add −5.8 × 10⁻⁶/K to the mean coefficient. For the middle third (226 cm⁻¹, 61% on F) those are 1.09 and 3.4, and for the highest (347 cm⁻¹, 80% on F) 2.50 and 6.9. Each parameter may be off by 0.4 or more. The electrons add −0.2 × 10⁻⁶/K to the mean coefficient.", "Modes with a negative Grüneisen parameter, which stiffen as the crystal swells, take 6.1 × 10⁻⁶/K from the mean coefficient, which is 59% of what the rest adds. They lie at 92 cm⁻¹ on average, with 65% of their kinetic energy on F.", "Zero-point motion changes the static crystal's volume by +0.74%, and warming to 300 K by a further +0.04%, which makes 11.94 Å³ per atom. That takes the bulk modulus from the static crystal's 113.2 GPa to 110.6. The heat capacity at 300 K is 23.1 J/(K·mol of atoms) at constant volume, and 23.2 at constant pressure. Of each, 0.9 is the electrons'.", "The calculated modes' frequencies follow, in cm⁻¹ at the volume of 0 K, with each one's Grüneisen parameter under an even pressure in brackets. At q = (1/4, 1/4, 1/4), which stands for 50.0% of the zone: 50 (−4.25), 81 (−1.32), 110 (−2.89), 122 (0.03), 148 (0.05), 150 (−1.89), 180 (−0.42), 180 (0.63), 217 (1.32), 249 (0.36), 262 (2.35), 266 (2.46), 285 (2.34), 297 (2.51), 348 (2.45), 370 (2.75), 375 (2.50), 408 (2.47). At q = (1/4, 1/4, 1/4), which stands for 50.0% of the zone: 50 (−4.26), 81 (−1.33), 110 (−2.89), 122 (0.03), 148 (0.05), 150 (−1.89), 180 (−0.42), 180 (0.63), 217 (1.32), 249 (0.36), 262 (2.35), 266 (2.46), 285 (2.34), 297 (2.51), 348 (2.45), 370 (2.75), 375 (2.50), 408 (2.47). Here q is in the reciprocal axes of the conventional cell.", "In DFT the crystal is stable at the wavevectors that were calculated, near the volume that zero-point motion gives it, and hasn't been tested elsewhere. The electrons are smeared by 0.25 eV, which can hide an instability that comes from states near the Fermi level. The crystal is stable throughout the zone in the learned potential PET-OMat, on a structure that the potential relaxed and DFT didn't. Left out are defects, melting and other changes of phase, and any anharmonicity beyond the modes' shift with strain. The spins keep their order at 0 K, so what its loss does to the volume, which makes Invar and other magnets shrink, is left out too."]}, "run_times": {"this_calculation": ["PBEsol single point, 16 runs (6 atoms, spin-polarised): from 6 s (175 k-points) to 3.2 min (1,296 k-points) on 4 vCPUs, summing to 32 min.", "PBEsol single point, 24 runs (24 atoms, 100 k-points, spin-polarised): 85 s to 3.6 min each on 16 vCPUs, summing to 46 min.", "PBEsol relaxation (6 atoms, 216 k-points, spin-polarised, 5 steps): 18 s on 4 vCPUs (AMD EPYC).", "The learned potential PET-OMat, relaxation, and quasi-harmonic phonons in supercells (6-atom unit cell): 49 s on 4 vCPUs (AMD EPYC).", "Together these used 14 vCPU-hours."]}}